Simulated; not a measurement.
{"material": "amorphous SiO₂/largely crystalline HfO₂ with an oxide layer of 75% Ta and 25% Ga", "family": "dipole layers between amorphous silica and largely crystalline hafnia", "design": {"dopant": "Ga", "codopant": "Ta", "share": 75}, "added_cations_1e14_per_cm2": {"Ga": 1.81, "Ta": 5.44}, "method": "Learned potentials made this structure. NEP89 quenched the two films, and PET-MAD relaxed them, and then, with every mass set to 25 u, melted the middle of the stack at 5000 K, held it at 3200 K for 4.5 ps, cooled it to 1400 K in 9 ps and then to 100 K, and relaxed it. r²SCAN at 500 eV (PAW, Γ point, dipole correction) then relaxed it for up to 12 steps, towards 0.12 eV/Å. Atoms tagged 0 stayed where the potentials put them, and those tagged 2 moved as one body. The undoped stacks' and crystalline oxides' values were calculated beforehand in the DFT code, with the same PAW files. A threshold shift is the vacuum step of a blank, which is the same stack with a layer of HfO₂, less this stack's.", "check_against_measurements": "This method missed its check: for six elements, differences between mean shifts were 0.32 V off, where 0.25 was allowed and predicting no change gives 0.44. That supports a large change's direction, and not its size. The other quantities are unchecked. No measured shift was compared for Ga.", "limits": "There is no silicon channel, gate metal or fixed charge, and the layer was put at the interface by hand. The potentials have no explicit long-range electrostatics. PET-MAD's energies favour large dipoles more than r²SCAN's do, so it probably exaggerates differences between layers. The slab's free faces can set its gap. The melt's height is fixed by an assumed volume for each oxide, which the added thickness mostly repeats.", "note": "This is one small glass. Its step scatters from glass to glass by 0.6 to 1.2 V, depending on the layer, so only the mean of many is a prediction. A state's shares are as the DFT code divides it among the atoms, and another division would give other shares.", "zero_of_the_shifts": "The blank only adds HfO₂ to HfO₂, which should shift nothing, yet its vacuum step lies 0.26 ± 0.05 V from that of the stack with no layer, for an unknown cause. So the zero of these shifts is unsure by about that much, and those from the blank were mostly more negative than the measured ones. This layer's mean shift is negative from the blank and positive from the stack with no layer, so the calculation doesn't show which way it moves a threshold.", "threshold_shift_of_all_cells_V": {"mean": -0.124, "standard_error": 0.075, "cells": 127, "mean_from_the_stack_with_no_layer": 0.145}, "r2SCAN": {"vacuum_step_hafnia_less_silica_eV": -1.933, "slab_gap_eV": 4.038, "highest_filled_state_shares": {"O": 0.95, "Si": 0.01, "Hf": 0.01, "Ta": 0.01, "Ga": 0.01}, "lowest_empty_state_shares": {"O": 0.39, "Si": 0.0, "Hf": 0.61, "Ta": 0.0, "Ga": 0.0}, "threshold_shift_V": -0.452, "largest_force_left_eV_per_angstrom": 0.079, "dopants": {"Ga": {"effective_coordination_number": 2.99, "oxygen_bond_angstrom": 1.768, "share_of_its_oxygens_on_Si": 0.67, "share_of_its_oxygens_on_Hf": 0.0}, "Ta": {"effective_coordination_number": 4.57, "oxygen_bond_angstrom": 1.904, "share_of_its_oxygens_on_Si": 0.23, "share_of_its_oxygens_on_Hf": 0.58}}, "Si_O_Si_bridges": 42, "oxygens_on_one_Si": 12, "O_O_bonds": 0}, "structure_from_the_learned_potentials": {"cell_angstrom": [10.5, 10.5, 30.0], "elements": "O Si Si Si O O O Si O O O Si Si O Si O Si Si Si O Si O O Si O O O Si Si O O O O O Si O O Si O O Si O O O O Si O O Si O O O O Si O Si O O O Si Si O O Si O O O O O O O O Hf O O Hf O O O O Hf O O Hf Hf O Hf O O O Hf O Hf O O O O O Hf O Hf O O O Hf O O Hf O O Hf Hf O O Hf O O O O Hf Hf O O O O Hf O Hf O O Hf O O O Hf O O O Hf O Hf O O Hf O Ta O O Ga O O O O O O O O Ta O O O Ta O Ta Ta O Ta O Ga O", "tags": "11100011111001000110111001011001110001011000001100101011000001110010000121212211121221122211111221212111221211112122221122111122221211222222112111111111111111111111111111", "positions_angstrom": [[3.193, 4.468, 12.408], [4.31, 5.061, 11.427], [6.415, 7.387, 9.397], [1.159, 3.825, 6.227], [6.919, 7.622, 6.242], [6.469, 1.469, 6.464], [10.18, 3.983, 10.089], [9.463, 2.661, 10.772], [3.803, 0.061, 15.187], [7.455, 0.414, 11.639], [5.826, 4.961, 14.968], [8.874, 3.632, 6.552], [10.361, 4.846, 8.727], [3.007, 5.337, 14.864], [3.841, 4.795, 6.03], [1.033, 4.197, 7.813], [7.846, 0.888, 7.141], [7.148, 1.144, 10.199], [4.701, 9.894, 10.149], [4.77, 3.497, 5.631], [7.076, 5.841, 11.977], [6.713, 9.515, 13.701], [4.741, 7.834, 13.61], [8.081, 8.376, 7.126], [1.217, 0.791, 8.463], [7.12, 7.031, 13.103], [1.856, 8.238, 7.644], [4.339, 4.793, 15.669], [0.413, 0.058, 9.65], [8.982, 2.022, 6.845], [10.392, 9.069, 9.096], [5.796, 4.852, 12.07], [5.648, 8.606, 10.069], [6.626, 7.769, 15.675], [2.26, 1.358, 7.361], [3.602, 4.779, 7.63], [3.718, 9.927, 8.854], [7.06, 0.509, 13.23], [2.317, 4.683, 5.438], [7.832, 2.629, 10.458], [2.209, 4.511, 13.672], [7.567, 8.204, 8.686], [1.594, 2.268, 6.212], [10.159, 4.002, 5.6], [4.715, 6.122, 5.709], [6.066, 3.047, 6.515], [4.124, 6.688, 11.274], [5.524, 0.813, 10.099], [0.318, 7.854, 8.12], [0.245, 6.421, 8.893], [2.287, 7.876, 12.696], [8.157, 9.908, 6.585], [1.712, 3.058, 14.084], [4.162, 3.597, 8.572], [9.909, 1.236, 10.103], [6.284, 8.036, 14.12], [7.372, 3.883, 5.99], [3.384, 2.216, 8.173], [7.768, 0.681, 8.727], [3.17, 9.232, 7.478], [5.41, 7.195, 6.719], [4.142, 4.175, 10.075], [7.055, 6.389, 10.464], [3.834, 7.996, 12.277], [5.585, 6.609, 8.234], [2.811, 0.039, 6.584], [1.206, 10.165, 11.01], [9.612, 7.793, 6.999], [8.996, 4.578, 7.875], [4.389, 8.449, 6.787], [5.712, 3.369, 8.086], [9.911, 6.761, 19.878], [4.148, 0.044, 24.133], [8.262, 1.077, 14.103], [5.621, 0.045, 22.748], [0.185, 2.003, 19.32], [2.856, 8.802, 24.505], [8.141, 7.044, 22.554], [8.626, 8.681, 19.021], [6.493, 7.127, 18.908], [6.983, 8.745, 17.525], [8.144, 3.544, 22.555], [1.557, 8.787, 20.943], [4.148, 3.545, 24.136], [6.732, 5.298, 23.04], [1.837, 1.753, 20.822], [0.649, 5.348, 18.987], [5.616, 7.046, 22.746], [0.049, 1.794, 24.556], [0.049, 8.796, 24.559], [5.703, 1.697, 18.693], [9.722, 3.975, 19.426], [8.049, 3.43, 20.429], [6.873, 1.74, 20.851], [1.789, 5.273, 20.845], [2.895, 0.046, 22.548], [5.296, 8.794, 24.561], [0.18, 8.657, 17.206], [9.4, 3.544, 24.136], [2.203, 10.131, 18.72], [1.482, 5.299, 23.034], [10.219, 10.458, 19.759], [4.501, 5.343, 17.163], [9.337, 1.892, 20.762], [1.486, 1.797, 23.033], [0.364, 7.048, 22.743], [6.925, 0.085, 18.793], [6.736, 1.795, 23.041], [4.331, 1.102, 20.156], [4.108, 3.182, 15.54], [3.411, 9.783, 16.997], [7.921, 7.182, 20.316], [5.62, 3.546, 22.749], [7.122, 5.273, 20.779], [1.485, 8.797, 23.032], [0.369, 0.046, 22.742], [0.047, 5.296, 24.559], [5.294, 5.296, 24.562], [7.165, 8.88, 21.04], [3.042, 3.576, 20.362], [9.398, 7.046, 24.136], [8.146, 0.039, 22.556], [5.055, 9.075, 17.568], [0.196, 7.655, 14.483], [6.922, 3.363, 18.774], [8.205, 0.055, 20.35], [2.893, 3.547, 22.552], [9.403, 0.043, 24.135], [8.107, 5.298, 24.51], [8.109, 1.797, 24.511], [0.258, 8.624, 19.208], [2.853, 5.301, 24.505], [4.104, 8.858, 20.476], [8.209, 9.989, 16.465], [6.734, 8.795, 23.039], [2.889, 7.055, 22.55], [0.368, 3.548, 22.744], [2.857, 1.798, 24.504], [4.145, 7.047, 24.134], [5.297, 1.795, 24.562], [3.084, 7.119, 20.474], [4.302, 5.608, 20.197], [8.107, 8.795, 24.512], [5.729, 5.141, 18.734], [5.762, 1.42, 13.709], [3.011, 10.378, 20.455], [0.581, 5.748, 17.01], [2.673, 8.076, 16.165], [0.937, 8.656, 11.882], [7.433, 5.384, 17.41], [3.971, 9.476, 11.552], [9.565, 1.687, 17.734], [8.54, 5.206, 12.291], [9.938, 7.69, 11.939], [9.902, 2.644, 12.307], [4.235, 1.186, 17.391], [1.678, 3.514, 18.892], [8.708, 1.23, 16.056], [1.851, 7.14, 18.904], [8.893, 5.973, 14.911], [0.84, 5.326, 13.244], [0.97, 7.39, 16.151], [4.536, 3.41, 19.132], [4.943, 1.525, 15.455], [7.6, 4.899, 15.693], [8.412, 3.263, 15.661], [9.803, 6.342, 13.255], [6.546, 1.612, 16.493], [0.159, 2.193, 13.832], [10.465, 1.171, 15.262]]}, "structure_after_r2SCAN": {"cell_angstrom": [10.5, 10.5, 30.0], "elements": "O Si Si Si O O O Si O O O Si Si O Si O Si Si Si O Si O O Si O O O Si Si O O O O O Si O O Si O O Si O O O O Si O O Si O O O O Si O Si O O O Si Si O O Si O O O O O O O O Hf O O Hf O O O O Hf O O Hf Hf O Hf O O O Hf O Hf O O O O O Hf O Hf O O O Hf O O Hf O O Hf Hf O O Hf O O O O Hf Hf O O O O Hf O Hf O O Hf O O O Hf O O O Hf O Hf O O Hf O Ta O O Ga O O O O O O O O Ta O O O Ta O Ta Ta O Ta O Ga O", "tags": "11100011111001000110111001011001110001011000001100101011000001110010000121212211121221122211111221212111221211112122221122111122221211222222112111111111111111111111111111", "positions_angstrom": [[3.229, 4.308, 12.451], [4.291, 4.951, 11.44], [6.416, 7.376, 9.388], [1.159, 3.825, 6.227], [6.919, 7.622, 6.242], [6.469, 1.469, 6.464], [10.154, 3.964, 10.077], [9.407, 2.649, 10.744], [3.498, -0.108, 14.966], [7.465, 0.259, 11.544], [5.6, 4.993, 14.861], [8.874, 3.632, 6.552], [10.361, 4.846, 8.727], [2.751, 5.208, 14.832], [3.841, 4.795, 6.03], [1.033, 4.197, 7.813], [7.846, 0.888, 7.141], [7.122, 1.097, 10.18], [4.682, 9.857, 10.155], [4.77, 3.497, 5.631], [7.047, 5.698, 11.888], [6.766, 9.306, 13.597], [4.633, 7.799, 13.594], [8.081, 8.376, 7.126], [1.217, 0.791, 8.463], [6.985, 6.826, 13.055], [1.856, 8.238, 7.644], [4.145, 4.633, 15.512], [0.397, 0.069, 9.643], [8.982, 2.022, 6.845], [10.392, 9.069, 9.096], [5.801, 4.676, 11.979], [5.636, 8.57, 10.085], [6.53, 7.561, 15.581], [2.26, 1.358, 7.361], [3.602, 4.779, 7.63], [3.718, 9.927, 8.854], [6.997, 0.315, 13.107], [2.317, 4.683, 5.438], [7.773, 2.586, 10.465], [2.088, 4.336, 13.575], [7.567, 8.204, 8.686], [1.594, 2.268, 6.212], [10.159, 4.002, 5.6], [4.715, 6.122, 5.709], [6.066, 3.047, 6.515], [4.106, 6.578, 11.305], [5.497, 0.782, 10.114], [0.318, 7.854, 8.12], [0.245, 6.421, 8.893], [2.193, 7.779, 12.57], [8.157, 9.908, 6.585], [1.583, 2.889, 13.995], [4.162, 3.597, 8.572], [9.883, 1.242, 10.066], [6.2, 7.876, 14.029], [7.372, 3.883, 5.99], [3.384, 2.216, 8.173], [7.768, 0.681, 8.727], [3.17, 9.232, 7.478], [5.41, 7.195, 6.719], [4.071, 4.118, 10.076], [7.029, 6.331, 10.415], [3.754, 7.917, 12.236], [5.585, 6.609, 8.234], [2.811, 0.039, 6.584], [1.147, 10.162, 11.027], [9.612, 7.793, 6.999], [8.996, 4.578, 7.875], [4.389, 8.449, 6.787], [5.712, 3.369, 8.086], [9.534, 6.513, 19.699], [3.766, -0.213, 23.977], [8.143, 0.979, 13.99], [5.238, -0.212, 22.592], [-0.133, 1.756, 19.223], [2.473, 8.544, 24.35], [7.758, 6.786, 22.398], [8.284, 8.452, 18.89], [6.107, 6.925, 18.775], [6.747, 8.595, 17.385], [7.761, 3.287, 22.399], [1.173, 8.514, 20.768], [3.766, 3.287, 23.98], [6.35, 5.04, 22.884], [1.542, 1.484, 20.677], [0.267, 5.064, 18.863], [5.233, 6.788, 22.59], [-0.333, 1.537, 24.4], [-0.334, 8.538, 24.403], [5.379, 1.456, 18.457], [9.397, 3.705, 19.382], [7.682, 3.144, 20.279], [6.509, 1.49, 20.717], [1.395, 5.052, 20.712], [2.512, -0.212, 22.392], [4.914, 8.536, 24.405], [-0.121, 8.29, 17.041], [9.018, 3.287, 23.98], [1.876, 9.894, 18.532], [1.099, 5.042, 22.878], [9.887, 10.22, 19.579], [4.242, 4.965, 17.073], [8.985, 1.617, 20.648], [1.103, 1.539, 22.877], [-0.018, 6.79, 22.587], [6.679, -0.08, 18.64], [6.353, 1.537, 22.885], [4.053, 0.651, 19.838], [4.02, 3.049, 15.156], [3.142, 9.68, 16.807], [7.548, 6.936, 20.155], [5.238, 3.288, 22.593], [6.74, 5.006, 20.601], [1.102, 8.54, 22.876], [-0.013, -0.211, 22.587], [-0.336, 5.039, 24.403], [4.911, 5.039, 24.406], [6.8, 8.632, 20.881], [2.702, 3.397, 20.238], [9.016, 6.788, 23.98], [7.764, -0.219, 22.4], [4.856, 9.085, 17.319], [0.304, 7.294, 14.48], [6.63, 3.114, 18.563], [7.87, -0.189, 20.224], [2.51, 3.29, 22.396], [9.02, -0.215, 23.979], [7.724, 5.04, 24.354], [7.727, 1.54, 24.355], [-0.1, 8.375, 19.026], [2.47, 5.044, 24.349], [3.718, 8.552, 20.354], [7.99, 9.856, 16.358], [6.351, 8.538, 22.883], [2.506, 6.797, 22.394], [-0.015, 3.29, 22.588], [2.474, 1.54, 24.349], [3.763, 6.789, 23.978], [4.914, 1.537, 24.406], [2.682, 6.868, 20.314], [3.885, 5.344, 20.008], [7.724, 8.537, 24.356], [5.451, 4.894, 18.647], [5.617, 1.125, 13.505], [2.654, 10.113, 20.282], [0.352, 5.34, 16.892], [2.568, 7.835, 16.247], [0.839, 8.62, 11.825], [7.213, 5.254, 17.346], [3.916, 9.402, 11.526], [9.23, 1.559, 17.647], [8.517, 5.096, 12.168], [9.837, 7.677, 12.016], [9.792, 2.59, 12.289], [3.889, 1.138, 17.124], [1.367, 3.268, 18.777], [8.419, 1.119, 15.959], [1.48, 6.87, 18.705], [8.819, 5.77, 14.795], [0.788, 5.134, 12.975], [0.914, 7.022, 16.195], [4.312, 3.108, 19.203], [4.698, 1.324, 15.186], [7.376, 4.875, 15.596], [7.97, 3.152, 15.588], [9.784, 6.186, 13.18], [6.252, 1.32, 16.287], [0.004, 2.055, 13.797], [10.246, 1.146, 15.284]]}, "run_times": ["melt and quench of 2 cells with the learned potential PET-MAD, 64 runs (170 atoms): 2,412 to 5,219 s each on 4 vCPUs (AMD EPYC, Intel Xeon).", "r²SCAN relaxation, 128 runs (170 atoms): 120 to 754 s each on 16 vCPUs (AMD EPYC, Intel Xeon).", "HSE06 single point, 4 runs (170 atoms): 473 to 785 s each on 16 vCPUs (AMD EPYC, Intel Xeon)."]}